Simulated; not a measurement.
{"formula": "AgPdF6", "space_group": "Cc", "property": "effective masses", "method": {"name": "r²SCAN without spin–orbit coupling or phonons, as the bare bands' conductivity masses, averaged over each edge's carriers at 300 K", "program": "The DFT code and BoltzTraP2 26.3.1"}, "notes": ["A carrier's mass is the harmonic mean over directions.", "The distance to the next band is the least at one k-point, among the states within 0.1 eV of the edge.", "A density-of-states mass is that of one band with both spins which would hold as many carriers.", "The moments are held in their order, which a real crystal may have lost at 300 K. Another order, even of nearly the same energy, can halve or double a heavy mass.", "Coordinates of k are in the reciprocal axes of the conventional cell.", "The remaining notes are on the crystal's structure and ground state.", "r²SCAN can choose the wrong magnetic order, or give one to a crystal that really has none."], "caution": "Some of these results are doubtful; see the notes after them.", "structure": {"cell": {"a": 4.99, "b": 8.648, "c": 9.748, "beta": 91.53}, "sites": [["Ag", "4a", 0, 0.1644, 0], ["Pd", "4a", 0.0135, 0.4749, 0.7493], ["F", "4a", 0.1587, 0.3635, 0.3655], ["F", "4a", 0.1859, 0.3195, 0.8665], ["F", "4a", 0.2114, 0.0308, 0.3622], ["F", "4a", 0.3293, 0.49, 0.6359], ["F", "4a", 0.3522, 0.1274, 0.6348], ["F", "4a", 0.362, 0.1817, 0.1306]], "relaxed_in": "r²SCAN", "starting_structure": "a calculated one from the Alexandria database"}, "values": {"electron_mass_mₑ": 11, "electron_masses_by_direction_mₑ": {"at 13° from [101]": 5.7, "along b": 17, "at 23° from [10−1]": 34}, "electron_density_of_states_mass_mₑ": 12, "effective_density_of_conduction_states_at_300_K_per_cm3": 1.1e+21, "conduction_bottom_at": "near k = (0, 0.58, 0)", "distance_to_the_next_conduction_band_of_its_spin_eV": 0.0, "distance_to_the_conduction_bottom_of_the_other_spin_eV": 1.24, "hole_mass_mₑ": 14, "hole_masses_by_direction_mₑ": {"at 22° from [10−1]": 11, "along b": 13, "at 14° from [101]": 22}, "hole_density_of_states_mass_mₑ": 10, "effective_density_of_valence_states_at_300_K_per_cm3": 8.3e+20, "valence_top_at": "near k = (0, 0.36, 0)", "distance_to_the_next_valence_band_of_its_spin_eV": 0.0, "distance_to_the_valence_top_of_the_other_spin_eV": 0.14}, "ground_state": {"method": "r²SCAN", "program": "dft", "energy_above_hull_meV_per_atom": 0, "magnetic_order": "ferromagnetic"}, "notes_on_the_results": {"notes": ["The gap of these bands, 0.71 eV, is well under HSE06's, 2.38, so their edges may be other states than the real ones, or have other shapes.", "The remaining notes are on the crystal's structure and ground state.", "The crystal's relaxation began in space group P-31c with 16 atoms in the primitive cell, and didn't keep that symmetry.", "Without a U, the gap in r²SCAN of a compound with moments on an open d shell can be several times too narrow."], "on_the_method": {"known_error": "We have no test on magnets or on bands as narrow as its electrons' and holes', whose masses depend strongly on the functional, and whose real carriers often hop as small polarons."}}, "run_times": {"this_property": ["r²SCAN single point with band energies, 6 runs (16 atoms, 240 k-points, spin-polarised): from 23 s (bands at 2 k-points) to 87 s (bands at 320 k-points) on 16 vCPUs (AMD EPYC), summing to 5.3 min.", "BoltzTraP2, band interpolation and Boltzmann transport (16 atoms, 10 bands, 388 irreducible k-points): 11 s on 4 vCPUs (Intel Xeon).", "Together these used 85 vCPU-minutes."]}}